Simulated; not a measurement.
{"formula": "Ca3Ti2Si4O14", "space_group": "C2/c", "property": "band gap", "method": {"name": "HSE06, without phonons or spin–orbit coupling", "program": "dft", "known_error": "In our tests on seven magnetic oxides of Ti or V, HSE06's gap was 0.9 to 2.2 eV wider than the measured one."}, "notes": ["Excitations within a partly filled d shell can absorb light far below this gap.", "The remaining notes are on the crystal's structure and ground state.", "r²SCAN+U can choose the wrong magnetic order, or give one to a crystal that really has none.", "A U can give moments to a compound with one d electron that really has none, as it does the metal SrVO₃, and VO₂, whose ions really pair."], "caution": "The crystal's structure or ground state is in some doubt; see the notes after the results.", "values": {"band_gap_eV": 2.57, "gap_type": "direct", "valence_top_at": "Γ", "conduction_bottom_at": "Γ", "least_direct_gap_eV": 2.57, "sizes_of_the_largest_moments_within_atomic_spheres_μB": {"Ti": 0.68}}, "structure": {"cell": {"a": 17.005, "b": 7.718, "c": 10.076, "beta": 123.73}, "sites": [["Ca", "4e", 0, 0.3379, 0.25], ["Ca", "8f", 0.2001, 0.0359, 0.4636], ["Ti", "4a", 0, 0, 0], ["Ti", "4e", 0, 0.7902, 0.25], ["Si", "8f", 0.1275, 0.3478, 0.6459], ["Si", "8f", 0.1769, 0.288, 0.1526], ["O", "8f", 0.0531, 0.4127, 0.6856], ["O", "8f", 0.0709, 0.0269, 0.726], ["O", "8f", 0.0886, 0.2089, 0.5025], ["O", "8f", 0.0996, 0.1705, 0.0045], ["O", "8f", 0.1687, 0.49, 0.091], ["O", "8f", 0.1823, 0.2868, 0.3158], ["O", "8f", 0.2223, 0.282, 0.8187]], "relaxed_in": "r²SCAN+U (U = 1.4 eV on Ti)", "starting_structure": "a calculated one from the Materials Project"}, "ground_state": {"method": "r²SCAN+U", "program": "dft", "energy_above_hull_meV_per_atom": 54, "band_gap_eV": 1.57, "magnetic_order": "ferromagnetic", "kind_of_order_is_decided_in_this_method": false}, "notes_on_the_results": {"notes": ["Both edges belong to the majority spin.", "The remaining notes are on the crystal's structure and ground state.", "The magnetic order is undecided, since the lowest states are too close to rank with confidence."]}, "run_times": {"this_property": ["HSE06 single point with band energies (46 atoms, 16 k-points, bands at 3 k-points, spin-polarised): 1.7 min on 32 vCPUs (AMD EPYC)."]}}